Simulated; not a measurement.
{"formula": "Li7P3S11", "space_group": "P-1", "property": "refractive index and optical absorption", "method": {"name": "r²SCAN by independent particles, moved to HSE06's gap, without excitons, local fields, phonons or spin–orbit coupling", "program": "dft", "known_error": "In our tests on 54 crystals with direct gaps over 1.2 eV, it missed the refractive index measured below the gap by 3% on average, while Abbe numbers were about a quarter too high, and absorption near the edge was often only half the measured."}, "notes": ["The onsets share the error of HSE06's gap. In our tests on 150 semiconductors to which it gave 1 to 4 eV, HSE06 missed the measured gap by 0.3 eV on average, and was up to about 1 eV too narrow in ionic ones.", "Coordinates of k are in the reciprocal axes of the conventional cell.", "The remaining notes are on the crystal's structure and ground state.", "The gap in r²SCAN is typically 20 to 30% too narrow, by our tests."], "caution": "The crystal's structure or ground state is in some doubt; see the notes after the results.", "values": {"refractive_index_at_long_wavelengths": 2.09, "electronic_permittivity": 4.37, "refractive_index_at_589_nm": 2.16, "refractive_index_at_589_nm_by_polarisation": {"at 31° from a": 2.15, "at 43° from b": 2.15, "at 12° from c": 2.19}, "birefringence_at_long_wavelengths": 0.034, "birefringence_at_589_nm": 0.04, "abbe_number": 21, "onset_of_direct_absorption_at_1_per_μm_eV": 3.96, "onset_above_band_gap_eV": 0.25, "onset_of_direct_absorption_at_10_per_μm_eV": 4.53, "direct_absorption_at_589_nm_per_μm": 0, "efficiency_of_an_ideal_solar_cell_0.5_μm_thick_by_direct_absorption_percent": 0.1}, "structure": {"cell": {"a": 6.293, "b": 12.198, "c": 12.516, "alpha": 107.63, "beta": 102.67, "gamma": 102.26}, "sites": [["Li", "2i", 0.0892, 0.2944, 0.2966], ["Li", "2i", 0.1497, 0.6068, 0.8834], ["Li", "2i", 0.2004, 0.0328, 0.7497], ["Li", "2i", 0.2586, 0.3318, 0.9048], ["Li", "2i", 0.3063, 0.8168, 0.2961], ["Li", "2i", 0.3067, 0.6767, 0.504], ["Li", "2i", 0.4067, 0.1344, 0.1171], ["P", "2i", 0.1443, 0.8331, 0.0578], ["P", "2i", 0.1775, 0.2222, 0.5489], ["P", "2i", 0.5262, 0.5277, 0.7259], ["S", "2i", 0.0843, 0.1895, 0.6827], ["S", "2i", 0.0919, 0.8228, 0.598], ["S", "2i", 0.1457, 0.6758, 0.0856], ["S", "2i", 0.2022, 0.8201, 0.9003], ["S", "2i", 0.1852, 0.5119, 0.2976], ["S", "2i", 0.1672, 0.1403, 0.9442], ["S", "2i", 0.2465, 0.4115, 0.5755], ["S", "2i", 0.3872, 0.9709, 0.1985], ["S", "2i", 0.5181, 0.6857, 0.703], ["S", "2i", 0.4661, 0.5216, 0.8759], ["S", "2i", 0.4321, 0.1574, 0.5164]], "relaxed_in": "r²SCAN", "starting_structure": "a calculated one from the Materials Project"}, "ground_state": {"method": "r²SCAN", "program": "dft", "energy_above_hull_meV_per_atom": 26, "magnetic_order": "none"}, "notes_on_the_results": {"notes": ["Every transition is moved up by 0.73 eV, which makes the least direct gap 3.74 eV, as in HSE06. The band gap in HSE06 is 3.71 eV, and without phonons nothing is absorbed between the two.", "The transition across r²SCAN's least direct gap, at a point near k = (0.49, −0.13, 0.03), is weak: its Kane energy 2|p|²/m is 0.03 eV, as a mean over polarisations. That is summed over the 2 transitions within about 0.03 eV of the lowest. The first transition at that point whose mean Kane energy is 1 eV or more lies 1.32 eV higher.", "Some polarisation reaches 1 per μm at 3.90 eV, and at 4.04 eV all of them do, a spread of 0.14 eV. The first polarisation lies at 29° from a and the last at 25° from c, 87° apart.", "Up to 11 eV, the mean ε₂, smoothed, has peaks of 5.5 at 5.9 eV and 7.4 at 9.0 eV.", "The remaining notes are on the crystal's structure and ground state.", "The crystal's relaxation moved far from the starting structure."]}, "run_times": {"this_property": ["HSE06 single point with band energies (42 atoms, 8 k-points, bands at 5 k-points): 38 s on 32 vCPUs (AMD EPYC).", "r²SCAN single point with independent-particle optics, 2 runs (42 atoms, 24 k-points): 27 s (1 k-point for the optics, 76 empty bands) and 31 min (163 empty bands) on 16 vCPUs (AMD EPYC).", "Together these used 8.8 vCPU-hours."]}}